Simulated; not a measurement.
{"formula": "Ba2LaGaTe5", "space_group": "Cmc2_1", "property": "spin–orbit splittings at the band edges", "method": {"name": "r²SCAN with spin–orbit coupling", "program": "dft", "known_error": "In our tests on 11 semiconductors with no atom heavier than tellurium, r²SCAN's split-off energies were typically 5% under the measured ones (in Carrier and Wei, arXiv:cond-mat/0403409), while its gaps are usually too narrow, and its spin splittings have had only one test against measurement (Sakano et al., arXiv:1205.3005)."}, "notes": ["The bands, and so the gap, were made self-consistent with spin–orbit coupling, with no atom moved.", "Coordinates of k are in the reciprocal axes of the conventional cell.", "The remaining notes are on the crystal's structure and ground state.", "Without spin–orbit coupling, a narrow gap in r²SCAN+rVV10 of a compound of Sb, Te, Hg or Tl can be too wide as well as too narrow.", "With spin–orbit coupling a gap in r²SCAN+rVV10 is usually too narrow, so it needn't be nearer the real one than the gap without."], "caution": "Some of these results are doubtful; see the notes after them.", "values": {"r²SCAN_gap_without_the_coupling_eV": 0.67, "r²SCAN_gap_with_the_coupling_eV": 0.46, "valence_top_at": "near k = (0.01, 0.01, 0)", "conduction_bottom_at": "near k = (0.01, 0.01, 0)", "valence_spin_splitting_meV": 2, "valence_spin_splitting_coefficient_α_eV_Å": 0.13, "conduction_spin_splitting_meV": 7, "conduction_spin_splitting_coefficient_α_eV_Å": 0.48}, "structure": {"cell": {"a": 4.549, "b": 20.348, "c": 14.267}, "sites": [["Ba", "4a", 0, 0.1207, 0], ["Ba", "4a", 0, 0.1217, 0.3529], ["La", "4a", 0, 0.1999, 0.6594], ["Ga", "4a", 0, 0.4419, 0.2668], ["Te", "4a", 0, 0.0352, 0.6628], ["Te", "4a", 0, 0.2993, 0.0061], ["Te", "4a", 0, 0.3155, 0.322], ["Te", "4a", 0, 0.353, 0.6761], ["Te", "4a", 0, 0.4979, 0.9257]], "relaxed_in": "r²SCAN+rVV10", "starting_structure": "a calculated one from the Alexandria database"}, "ground_state": {"method": "r²SCAN+rVV10", "program": "dft", "energy_above_hull_meV_per_atom": 13, "magnetic_order": "none"}, "notes_on_the_results": {"notes": ["r²SCAN's gap with the coupling, 0.46 eV, is well under HSE06's with spin–orbit coupling, 0.78, which can make the spin splittings many times too large.", "Without the coupling, the valence edge at Γ has three levels within 127 meV. With it, the second pair of levels there lies 117 meV lower than the first, and the third 351 meV lower. The closest fit to one threefold level has a split-off energy of 277 meV. That doesn't count as a value, since without the coupling another level lies only 196 meV beyond them, and may be among those pairs.", "Without the coupling, the conduction edge isn't a threefold level that lies clear of the other bands, so it gets no split-off energy.", "Spins at the valence edge: the band's two branches lie 1.9 meV apart. The edge lies 0.007 Å⁻¹ from Γ, where time reversal makes them meet, and under 1 meV higher than the band there. Near Γ they part by 2αk, with a linear coefficient α of 0.13 eV Å along [1 0 0] and next to nothing across it. The spins keep mostly to one axis, along [0 1 0]. Their component along it makes up 98% of their squared length, with each direction of k weighted by its splitting squared. Rashba's pattern makes up 65% of the spins' squared length, with the same weights.", "Spins at the conduction edge: the band's two branches lie 6.9 meV apart. The edge lies 0.007 Å⁻¹ from Γ, where time reversal makes them meet, and 1.7 meV lower than the band there. Near Γ they part by 2αk, with a linear coefficient α of 0.48 eV Å along [1 0 0], 0.15 along [0 1 0], and next to nothing at right angles to both. The spins keep mostly to one axis, along [0 1 0]. Their component along it makes up 91% of their squared length, with each direction of k weighted by its splitting squared. Rashba's pattern makes up 78% of the spins' squared length, with the same weights."]}, "run_times": {"this_property": ["r²SCAN single point (18 atoms, 20 k-points): 29 s on 4 vCPUs (AMD EPYC).", "r²SCAN single point (18 atoms, 81 k-points): 16 s on 16 vCPUs (AMD EPYC).", "r²SCAN single point with band energies, 2 runs (18 atoms, 40 k-points): 19 s (bands at 16 k-points) and 40 s (bands at 66 k-points) on 16 vCPUs (AMD EPYC).", "r²SCAN+SOC single point with band energies (18 atoms, 24 k-points, with a search for the band edges over many further k-points): 3.0 min on 16 vCPUs (AMD EPYC).", "Together these used 70 vCPU-minutes."]}}